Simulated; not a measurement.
{"formula": "C16H17ClO2Sn", "space_group": "Cc", "property": "surface energy and band edges", "of": {"face": "(0 1 0)", "termination": "H, with H (out of HC) at 0.23 Å, C2Cl (out of HC4Cl) at 0.92 Å, H (out of H2C) at 1.60 Å, C (out of HC2) at 1.73 Å, HC at 2.04 Å, HC at 2.70 Å, HC (out of HC2) at 2.82 Å, HC (out of H2C) at 2.98 Å, O at 3.24 Å, H at 3.41 Å, HC2 (out of HC4Cl) at 3.58 Å, H3C at 3.95 Å, C (out of HC) at 4.23 Å, H at 4.42 Å and Sn at 4.62 Å beneath it as cut"}, "method": {"name": "r²SCAN+rVV10 on a slab, with HSE06 for the band edges that are marked so", "program": "dft", "known_error": "In our tests on ten faces, ionisation energies were on average 0.4 eV off in HSE06 and 0.8 in r²SCAN, and up to 1.1 and 1.7 too low (MgO), and seven faces' affinities 0.3 and 0.4 eV off on average, and up to 0.9 and 1.2; the surface energy is untested."}, "notes": ["Layers, chains or molecules can stay where the learned potential left them, with forces under the limit, so the outer atoms' moves are unsure.", "The cut isn't flat, but goes round some atoms.", "The cut breaks no bond between nearest neighbours.", "The slab is bare and stoichiometric. A learned potential (PET-OMat) chose its cut and starting positions, from which r²SCAN+rVV10 relaxed it, with its middle held. A reconstruction may have been missed.", "The values leave out spin–orbit coupling.", "The remaining notes are on the crystal's structure and ground state.", "The gap in r²SCAN+rVV10 is typically 20 to 30% too narrow, by our tests."], "caution": "Some of these results are doubtful; see the notes after them.", "values": {"surface_energy_J_per_m2": 0.12, "ionisation_energy_eV": 6.48, "electron_affinity_eV": 1.84, "ionisation_energy_hse06_eV": 6.88, "electron_affinity_hse06_eV": 1.46, "gap_at_face_eV": 4.64, "tensile_surface_stress_averaged_over_directions_N_per_m": 0.1, "outer_atoms_move_out_from_slab_middle_A": {"H": -0.05}}, "structure": {"cell": {"a": 11.899, "b": 12.24, "c": 10.725, "beta": 94.64}, "sites": [["Sn", "4a", 0.0041, 0.0581, -0.0009], ["H", "4a", -0.0244, 0.2138, 0.5441], ["H", "4a", 0.0021, 0.4353, 0.3574], ["H", "4a", 0.0522, 0.3429, 0.9168], ["H", "4a", 0.0894, 0.4825, 0.0835], ["H", "4a", 0.1446, 0.1052, 0.4553], ["H", "4a", 0.1617, 0.1489, 0.2262], ["H", "4a", 0.1602, 0.3043, 0.3731], ["H", "4a", 0.2012, 0.0213, 0.5781], ["H", "4a", 0.1988, 0.0375, 0.7989], ["H", "4a", 0.1992, 0.2973, 0.7762], ["H", "4a", 0.2601, 0.118, 0.9226], ["H", "4a", 0.2735, 0.4259, 0.6088], ["H", "4a", 0.3184, 0.0106, 0.3916], ["H", "4a", 0.3494, 0.0835, 0.6874], ["H", "4a", 0.3526, 0.2342, 0.536], ["H", "4a", 0.3419, 0.3109, 0.0988], ["H", "4a", 0.3849, 0.3884, 0.8012], ["C", "4a", 0.0062, 0.1948, 0.1218], ["C", "4a", 0.0031, 0.3683, 0.2915], ["C", "4a", 0.0926, 0.2071, 0.2169], ["C", "4a", 0.0916, 0.2938, 0.3009], ["C", "4a", 0.1326, 0.3843, 0.9279], ["C", "4a", 0.1628, 0.0205, 0.482], ["C", "4a", 0.1536, 0.4626, 0.0209], ["C", "4a", 0.2156, 0.3589, 0.8484], ["C", "4a", 0.239, 0.0343, 0.8939], ["C", "4a", 0.2576, 0.4851, 0.5342], ["C", "4a", 0.32, 0.4108, 0.862], ["C", "4a", 0.3418, 0.4893, 0.9553], ["C", "4a", 0.4175, 0.1424, 0.696], ["C", "4a", 0.4194, 0.228, 0.6111], ["C", "4a", 0.4277, 0.2839, 0.1264], ["C", "4a", 0.478, 0.3618, 0.2261], ["O", "4a", 0.0042, 0.0446, 0.6919], ["O", "4a", 0.4876, 0.3294, 0.3385], ["Cl", "4a", 0.42, 0.1447, 0.1745]], "relaxed_in": "r²SCAN+rVV10", "starting_structure": "a measured one from the Crystallography Open Database", "slab": {"atoms": 222, "thickness_A": 18.4, "surface_cell": {"a": 10.73, "b": 11.9, "gamma": 85.4}}}, "ground_state": {"method": "r²SCAN+rVV10", "program": "dft", "energy_above_hull_meV_per_atom": 209, "magnetic_order": "none"}, "notes_on_the_results": {"notes": ["Relaxing moves Cl atoms by up to 1.0 Å, so the values are of a face that has rearranged, and may no longer end as it was cut.", "The remaining notes are on the crystal's structure and ground state.", "Its volume ends 8% smaller than in the measured structure from which it began. The calculation leaves out thermal and zero-point expansion."]}, "run_times": {"this_property": ["The learned potential PET-OMat, first guess at the structure, which DFT may not use (74 atoms): 34 s on 4 vCPUs (Intel Xeon).", "The learned potential PET-OMat, screening and relaxations of candidate slabs, 8 runs: from 8 s (at most 128 atoms) to 17 min (at most 200 atoms, 8 faces) on 16 vCPUs (AMD EPYC), summing to 44 min.", "r²SCAN+rVV10 single point, 12 runs: from 13 s (74 atoms, 16 k-points) to 10 min (222 atoms, 49 k-points, cell with vacuum) on 16 vCPUs (AMD EPYC), summing to 21 min.", "r²SCAN+rVV10 relaxation in a fixed cell, 2 runs (4 k-points, cell with vacuum): 89 s (148 atoms, 11 steps) and 4.2 min (222 atoms, 19 steps) on 16 vCPUs (AMD EPYC).", "r²SCAN+rVV10 single point with band energies, 3 runs: from 11 s (74 atoms, 8 k-points, bands at 1 k-point) to 2.6 min (222 atoms, 4 k-points, bands at 14 k-points, cell with vacuum) on 16 vCPUs (AMD EPYC), summing to 3.0 min.", "HSE06 single point with band energies (74 atoms, 8 k-points, bands at 2 k-points): 38 s on 32 vCPUs (AMD EPYC).", "HSE06 single point (148 atoms, 4 k-points, cell with vacuum): 3.4 min on 16 vCPUs (AMD EPYC).", "Together these used 21 vCPU-hours.", "These runs were for 4 cuts of its faces together."]}}